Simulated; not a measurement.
{"formula": "FeAuAl2", "space_group": "P4/mmm", "property": "magnetic ground state among collinear orders", "method": {"name": "r²SCAN", "program": "dft", "known_error": "On metals of V to Ni other than oxides and halides in our tests, it told rightly whether a magnet has a net moment or is an antiferromagnet in 82 of 96, made strong magnets' net moments 14% too large on average, and gave moments to 13 of 22 that have no magnetic order. Its competing phases and elements may have used any of our builds. Put on one zero, their energies agreed within 0.13 meV per atom in nine of ten, but about one magnetic run in fifty ended in another state."}, "notes": ["The moments are spins alone, and a site's is that within a sphere whose radius is about 0.4 of its atom's shortest bond.", "The values with spin–orbit coupling rest on a further run, with no atom moved and the spins started along c. All the others leave it out.", "r²SCAN puts the magnetic metals Cr, Fe and Co too low in energy beside many of their compounds, so one that has been made can seem unstable, most of all where that element is among its competing phases.", "Plain r²SCAN's moments in the antiferromagnetic metals that we tested were about right where the measured ones are large, but 1 to 2 μB too high where those are about 2 μB or less. Plain r²SCAN also gives moments, small or large, to many metals that have no magnetic order."], "caution": "Some of these results are doubtful; see the notes after them.", "structure": {"cell": {"a": 4.145, "c": 3.311}, "sites": [["Fe", "1a", 0, 0, 0], ["Au", "1c", 0.5, 0.5, 0], ["Al", "2e", 0, 0.5, 0.5]], "relaxed_in": "r²SCAN", "starting_structure": "a calculated one from the Alexandria database"}, "values": {"magnetic_order": "antiferromagnetic", "kind_of_order_is_decided_in_this_method": true, "net_moment_μB_per_formula_unit": 0.0, "site_moments_μB": {"Fe": [2.24, -2.24]}, "with_spin_orbit": {"sizes_of_spin_moments_μB": {"Fe": 2.25}}, "without_it_on_the_same_k_points": {"sizes_of_spin_moments_μB": {"Fe": 2.25}}, "list_of_orders": [{"order": "the ground state's order (spins opposed in all of the Fe–Fe pairs at 3.31 Å and all at 4.14 Å)", "energy_meV_per_magnetic_atom": -139}, {"order": "spins opposed in all of the Fe–Fe pairs at 3.31 Å and none at 4.14 Å", "energy_meV_per_magnetic_atom": -14.7}, {"order": "spins opposed in none of the Fe–Fe pairs at 3.31 Å and all at 4.14 Å", "energy_meV_per_magnetic_atom": -8.0}, {"order": "spins opposed in none of the Fe–Fe pairs at 3.31 Å and half at 4.14 Å", "energy_meV_per_magnetic_atom": -7.4}, {"order": "parallel spins", "energy_meV_per_magnetic_atom": 0}]}, "ground_state": {"method": "r²SCAN", "program": "dft", "energy_above_hull_meV_per_atom": 91}, "notes_on_the_results": {"notes": ["By their coarse meshes of k-points, the list's energies can be several meV off.", "Spins are opposed in all of the Fe–Fe pairs at 3.31 Å and in all at 4.14 Å. The spins form alternating (111) layers, 2.2 Å apart.", "This is the lowest state found from 15 collinear starts. The list's distances and energies, per Fe, are from rougher runs with fewer k-points, on one structure close to the final one. With the two compared states relaxed and with the full k-points, this state lies 93 meV per Fe below parallel spins."]}}